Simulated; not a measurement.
{"formula": "MnSeI", "space_group": "Pmmn", "property": "magnetic ground state among collinear orders", "method": {"name": "r²SCAN+rVV10", "program": "dft", "known_error": "On oxides and halides that come out as metals without a U in our tests, it told rightly whether a magnet has a net moment or is an antiferromagnet in 25 of 44, and gave moments to 32 of 38 that have no magnetic order. Its competing phases and elements may have used any of our builds. Put on one zero, their energies agreed within 0.13 meV per atom in nine of ten, but about one magnetic run in fifty ended in another state."}, "notes": ["The moments are spins alone, and a site's is that within a sphere whose radius is about 0.4 of its atom's shortest bond.", "The values with spin–orbit coupling rest on a further run, with no atom moved and the spins started along c. All the others leave it out.", "The polarisation is averaged over about 0.1 eV.", "Without a U, r²SCAN+rVV10 can turn an insulating oxide or halide with moments into a metal.", "r²SCAN+rVV10 can give a metal moments that are too large, or that the real one lacks, and can choose the wrong order.", "r²SCAN's large moments on Mn made several metals' volumes over 5% too large in our tests."], "caution": "Some of these results are doubtful; see the notes after them.", "values": {"magnetic_order": "ferromagnetic", "kind_of_order_is_decided_in_this_method": true, "net_moment_μB_per_formula_unit": 4.0, "magnetisation_T": 0.56, "site_moments_μB": {"Mn": 3.96, "Se": -0.14, "I": -0.03}, "spin_polarisation_at_fermi_level_percent": 100, "whole_band_gap_of_the_insulating_spin_eV": 1.7, "with_spin_orbit": {"sizes_of_spin_moments_μB": {"Mn": 3.97}, "net_spin_moment_μB_per_formula_unit": 4.01}, "without_it_on_the_same_k_points": {"sizes_of_spin_moments_μB": {"Mn": 3.96}, "net_spin_moment_μB_per_formula_unit": 4.0}, "list_of_orders": [{"order": "parallel spins", "energy_meV_per_magnetic_atom": 0}, {"order": "spins opposed in none of the Mn–Mn pairs at 3.78 Å, none at 3.81 Å, none at 5.17 Å and all at 7.25 Å", "energy_meV_per_magnetic_atom": 13.5}, {"order": "spins opposed in none of the Mn–Mn pairs at 3.78 Å, all at 3.81 Å, none at 5.17 Å and none at 7.25 Å", "energy_meV_per_magnetic_atom": 41}, {"order": "spins opposed in all of the Mn–Mn pairs at 3.78 Å, half at 3.81 Å, none at 5.17 Å and half at 7.25 Å", "energy_meV_per_magnetic_atom": 41}, {"order": "spins opposed in none of the Mn–Mn pairs at 3.78 Å, half at 3.81 Å, all at 5.17 Å and half at 7.25 Å", "energy_meV_per_magnetic_atom": 130}]}, "structure": {"origin_choice": 2, "cell": {"a": 3.781, "b": 5.168, "c": 8.576}, "sites": [["Mn", "2a", 0.25, 0.25, 0.1208], ["Se", "2b", 0.25, 0.75, 0.0806], ["I", "2b", 0.25, 0.75, 0.6475]], "relaxed_in": "r²SCAN+rVV10", "starting_structure": "a calculated one from the Alexandria database"}, "ground_state": {"method": "r²SCAN+rVV10", "program": "dft", "energy_above_hull_meV_per_atom": 72}, "notes_on_the_results": {"notes": ["By their coarse meshes of k-points, the list's energies can be several meV off.", "The crystal's relaxation moved far from the starting structure.", "The crystal's relaxation began in space group P2_1/m with 6 atoms in the primitive cell, and ended within 0.03 Å of the higher symmetry of space group Pmmn.", "The pairs that Se bridges at over 140° are Mn–Se–Mn at 5.17 Å (165°).", "This is the lowest state found from 14 collinear starts. The list's distances and energies, per Mn, are from rougher runs with fewer k-points, on the structure relaxed from parallel spins. With the two compared states relaxed and with the full k-points, the best other state lies 11.2 meV per Mn higher. The list leaves out further states, from +44 up.", "It is a half-metal, with its gap in the minority spin."]}}